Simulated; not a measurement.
{"formula": "MgCrRu2", "space_group": "P4/mmm", "property": "orbital make-up of the electronic states", "method": {"name": "r²SCAN, with Löwdin's projections of the states", "program": "our DFT code", "known_error": "In our tests on 61 crystals, our DFT code and VASP agreed within 0.05 eV on a centre and 1 point on a share nine times in ten, but another choice of orbitals often changes a share by 10 to 60% of itself, and typically moves a centre by 0.1 eV, or by 0.3 for an early metal's d and 0.7 for a metal's p."}, "notes": ["Our DFT code projects the states on free atoms' orbitals, made orthogonal by Löwdin's method, and our own script averages over energy, so counts and shares are approximate.", "A shell's centre is the mean energy of the middle 80% of its filled states, over all its element's atoms, and its marks are the means around their 10% and 90% points. Its count includes its share of the bonds, so a formally empty shell has one too.", "Energies are from the Fermi level, and states are counted down to −12 eV, or −17 for Cr 3d. A shell may have gaps between its marks, so its centre is a mean and needn't be a level. Weight in a distant band can pull a mark far out, and the centre too.", "Densities of states are of both spins, and are converged to about 5%, except beside narrow peaks and in dips. Those at the Fermi level are averaged over about 0.1 eV, so beside a steep edge they take in its tail.", "The rest of the states lies in shells that aren't named, such as most elements' outer s, or in no orbital, as between the atoms. Most metals' empty p shells aren't projected on, so their neighbours' counts and shares take in part of that weight.", "The remaining notes are on the crystal's structure and ground state.", "r²SCAN puts the magnetic metals Cr, Fe and Co too low in energy beside many of their compounds, so one that has been made can seem unstable, most of all where that element is among its competing phases.", "r²SCAN can give a metal moments that are too large, or that the real one lacks, and can choose the wrong order."], "caution": "The crystal's structure or ground state is in some doubt; see the notes after the results.", "structure": {"cell": {"a": 2.951, "c": 6.326}, "sites": [["Mg", "1a", 0, 0, 0], ["Cr", "1b", 0, 0, 0.5], ["Ru", "2h", 0.5, 0.5, 0.2746]], "relaxed_in": "r²SCAN", "starting_structure": "a calculated one from the Alexandria database"}, "values": {"filled_shells": {"Cr 3d": {"electrons_per_atom": 5.0, "centre_eV": -2.61, "lower_mark_eV": -4.5, "upper_mark_eV": -0.5}, "Ru 4d": {"electrons_per_atom": 7.5, "centre_eV": -2.5, "lower_mark_eV": -4.5, "upper_mark_eV": -0.6}}, "states_at_the_fermi_level_per_eV_per_atom": 0.76, "mean_states_per_eV_per_atom_in_ranges_from_the_fermi_level": {"−1.5 to 0 eV": 1.07, "−0.3 to 0 eV": 0.78, "0 to 0.3 eV": 0.72, "0 to 1.5 eV": 0.98}, "shares_at_the_fermi_level_percent": {"Ru 4d": 45, "Cr 3d": 42, "the rest": 13}, "states_at_the_fermi_level_per_eV_per_atom_of_its_element": {"Cr 3d": 1.27, "Ru 4d": 0.68}}, "ground_state": {"method": "r²SCAN", "program": "our DFT code", "energy_above_hull_meV_per_atom": 117, "magnetic_order": "antiferromagnetic", "kind_of_order_is_decided_in_this_method": false}, "notes_on_the_results": {"notes": ["Within 1.5 eV of the Fermi level the density of states, per eV and atom and averaged over about 0.1 eV, is highest (1.58) at +1.10 eV. Within 1.5 eV of the Fermi level it is lowest (0.50) at +0.35 eV.", "The remaining notes are on the crystal's structure and ground state.", "The magnetic order is undecided, since the lowest states are too close to rank with confidence."]}, "run_times": {"this_property": ["Our DFT code, r²SCAN single point with density of states (8 atoms, 432 k-points, 2,904-point k-mesh for the density of states, spin-polarised): 24 s on 16 vCPUs (Intel Xeon)."]}}